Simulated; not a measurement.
{"formula": "Fe5IrSi2", "space_group": "P-4m2", "property": "relaxed structure and formation energy", "method": {"name": "r²SCAN", "program": "dft", "known_error": "On magnetic metals in our tests, it missed measured formation enthalpies by 0.08 eV per atom and volumes by 2% on average. Its competing phases and elements may have used any of our builds. Put on one zero, their energies agreed within 0.13 meV per atom in nine of ten, but about one magnetic run in fifty ended in another state."}, "notes": ["A learned potential took the relaxation's first steps, and DFT finished it. No distortion of lower symmetry was looked for, except any that an order of spins or orbitals brings, so the crystal may be unstable against one.", "The values with spin–orbit coupling rest on a further run, with no atom moved and the spins started along c. All the others leave it out.", "The hull is built from a list of measured and predicted phases of these elements, in the same method. Most of those were relaxed by a learned potential and then loosely by DFT, which in a few left the potential's cell as it was.", "In our tests the cohesive energies of 22 transition metals missed by 0.4 eV per atom on average, and a compound carries its elements' errors in proportion.", "The states at the Fermi level are averaged over about 0.1 eV.", "A label such as Fe1 counts that element's sites, in the structure's order.", "The formation energy is relative to ferromagnetic bcc Fe, fcc Ir and diamond Si.", "Our list of phases has no other structure of this formula, so none was compared.", "r²SCAN puts the magnetic metals Cr, Fe and Co too low in energy beside many of their compounds, so one that has been made can seem unstable, most of all where that element is among its competing phases. In our tests, the formation energies of CoSb, Co₂P, Zr₂Co, HfCo₂, FeGe, FeSi and Cr₃Si lay about 0.1 to 0.2 eV per atom above measured ones, but those of Pt's alloys with Cr or Fe (CrPt₃, FePt, FePt₃ and Fe₃Pt) lay about as far below.", "r²SCAN can give a metal moments that are too large, or that the real one lacks, and can choose the wrong order."], "values": {"formation_energy_eV_per_atom": -0.297, "energy_above_hull_meV_per_atom": 11, "cohesive_energy_eV_per_atom": 5.27, "band_gap_eV": 0.0, "states_at_fermi_level_per_eV_per_atom": 0.62, "unenhanced_sommerfeld_coefficient_mJ_per_K2_per_mol_of_atoms": 1.47, "density_g_per_cm3": 9.4, "volume_Å3_per_atom": 11.65, "magnetic_order": "ferromagnetic", "kind_of_order_is_decided_in_this_method": true, "net_moment_μB_per_formula_unit": 11.64, "formation_energy_with_spin_orbit_eV_per_atom": -0.294, "band_gap_with_spin_orbit_eV": 0.0, "states_at_fermi_level_with_spin_orbit_per_eV_per_atom": 0.6, "dimensions_of_bonding": 3, "is_polar": false, "nearest_neighbours_Å": {"Fe–Fe": 2.42, "Fe–Si": 2.46, "Ir–Si": 2.49}, "neighbours": {"Fe1": "8 Fe (4 at 2.42 and 4 at 2.86 Å), 4 Si at 2.46 Å and 2 Ir at 2.85 Å", "Fe2": "10 Fe (4 at 2.42, 2 at 2.85 and 4 at 2.86 Å) and 4 Si at 2.46 Å", "Fe3": "4 Si at 2.49 Å, 6 Fe (4 at 2.53 and 2 at 2.85 Å) and 4 Ir at 2.86 Å", "Fe4": "6 Fe (4 at 2.42 and 2 at 2.53 Å), 2 Ir at 2.53 Å and 5 Si (1 at 2.72 and 4 at 2.86 Å)", "Ir": "4 Si at 2.49 Å and 10 Fe (4 at 2.53, 2 at 2.85 and 4 at 2.86 Å)", "Si": "11 Fe at 2.46 to 2.86 Å and 2 Ir at 2.49 Å"}, "shortest_distances_of_other_pairs_Å": {"Si–Si": 4.0}, "lowest_mixture_of_other_formulas": [{"formula": "Fe3Si", "space_group": "Pm-3n", "share_of_atoms": 0.5, "formation_energy_eV_per_atom": -0.217, "structure_is_from": "our own calculations"}, {"formula": "Fe2IrSi", "space_group": "P4/nmm", "share_of_atoms": 0.5, "formation_energy_eV_per_atom": -0.399, "structure_is_from": "our own calculations"}], "energy_above_that_mixture_meV_per_atom": 11}, "structure": {"cell": {"a": 4.045, "c": 5.697}, "sites": [["Fe", "1a", 0, 0, 0], ["Fe", "1b", 0.5, 0.5, 0], ["Fe", "1c", 0.5, 0.5, 0.5], ["Fe", "2g", 0, 0.5, 0.2327], ["Ir", "1d", 0, 0, 0.5], ["Si", "2g", 0, 0.5, 0.7551]], "relaxed_in": "r²SCAN", "before_relaxation": {"source": "a calculated one from the Open Quantum Materials Database", "space_group": "P-4m2", "cell": {"a": 4.028, "c": 5.7}, "sites": [["Fe", "1a", 0, 0, 0], ["Fe", "1b", 0.5, 0.5, 0], ["Fe", "1c", 0.5, 0.5, 0.5], ["Fe", "2g", 0, 0.5, 0.2312], ["Ir", "1d", 0, 0, 0.5], ["Si", "2g", 0, 0.5, 0.7579]]}}, "notes_on_the_results": {"notes": ["The Fe₃Si in the mixture lies 15 meV per atom below a measured form, which is in space group Fm-3m (COD 9015475).", "The relaxed crystal is itself among the listed phases, one from OQMD."]}, "run_times": {"relaxation_and_ground_state": ["The learned potential PET-OMat, first guess at the structure, which DFT may not use (8 atoms): 8 s on 4 vCPUs (Intel Xeon).", "r²SCAN single point, 19 runs: from 6 s (8 atoms, 96 k-points, spin-polarised) to 4.3 min (16 atoms, 432 k-points, spin-polarised) on 4 vCPUs, summing to 12 min.", "r²SCAN single point (16 atoms, 245 k-points, spin-polarised, light settings): 4 s on one H100 GPU.", "r²SCAN single point (16 atoms, 256 k-points, spin-polarised, light settings): 17 s on 16 vCPUs (Intel Xeon).", "r²SCAN relaxation, 2 runs (8 atoms, spin-polarised): 28 s (392 k-points, 8 steps) and 77 s (864 k-points, 7 steps) on 4 vCPUs.", "r²SCAN relaxation, 2 runs (16 atoms, spin-polarised): 4 s (196 k-points, 6 steps) and 6 s (200 k-points, 8 steps) on one H100 GPU.", "r²SCAN single point, 4 runs (8 atoms, 490 k-points, spin-polarised, light settings): 53 s to 8.2 min each on 4 vCPUs, summing to 16 min.", "r²SCAN single point with band energies (8 atoms, 864 k-points, bands at 205 k-points, spin-polarised): 91 s on 4 vCPUs (Intel Xeon Platinum 8488C).", "r²SCAN single point with density of states (8 atoms, 245 k-points, 1,960-point k-mesh for the density of states, spin-polarised): 16 s on 16 vCPUs (Intel Xeon).", "r²SCAN+SOC single point with density of states (8 atoms, 245 k-points, 1,960-point k-mesh for the density of states): 2.0 min on 16 vCPUs (Intel Xeon).", "Together these used 2.7 vCPU-hours and 14 s of an H100."]}}